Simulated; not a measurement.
{"formula": "Y6MgFe2", "space_group": "Immm", "property": "relaxed structure and formation energy", "method": {"name": "r²SCAN", "program": "dft", "known_error": "On magnetic metals in our tests, it missed measured formation enthalpies by 0.08 eV per atom and volumes by 2% on average. Its competing phases and elements may have used any of our builds. Put on one zero, their energies agreed within 0.13 meV per atom in nine of ten, but about one magnetic run in fifty ended in another state."}, "notes": ["A learned potential took the relaxation's first steps, and DFT finished it. No distortion of lower symmetry was looked for, except any that an order of spins or orbitals brings, so the crystal may be unstable against one.", "The hull is built from a list of measured and predicted phases of these elements, in the same method. Most of those were relaxed by a learned potential and then loosely by DFT, which in a few left the potential's cell as it was.", "In our tests the cohesive energies of 22 transition metals missed by 0.4 eV per atom on average, and a compound carries its elements' errors in proportion.", "The states at the Fermi level are averaged over about 0.1 eV.", "A label such as Y1 counts that element's sites, in the structure's order.", "The formation energy is relative to hcp Y (ferromagnetic in r²SCAN, unlike the real metal; the moments lower that metal by about 40 meV per Y atom), hcp Mg and ferromagnetic bcc Fe.", "Our list of phases has no other structure of this formula, so none was compared.", "r²SCAN puts the magnetic metals Cr, Fe and Co too low in energy beside many of their compounds, so one that has been made can seem unstable, most of all where that element is among its competing phases. In our tests, the formation energies of CoSb, Co₂P, Zr₂Co, HfCo₂, FeGe, FeSi and Cr₃Si lay about 0.1 to 0.2 eV per atom above measured ones, but those of Pt's alloys with Cr or Fe (CrPt₃, FePt, FePt₃ and Fe₃Pt) lay about as far below.", "r²SCAN can give a metal moments that are too large, or that the real one lacks, and can choose the wrong order."], "caution": "Some of these results are doubtful; see the notes after them.", "values": {"formation_energy_eV_per_atom": 0.028, "energy_above_hull_meV_per_atom": 58, "cohesive_energy_eV_per_atom": 3.95, "band_gap_eV": 0.0, "states_at_fermi_level_per_eV_per_atom": 0.98, "unenhanced_sommerfeld_coefficient_mJ_per_K2_per_mol_of_atoms": 2.32, "density_g_per_cm3": 4.6, "volume_Å3_per_atom": 26.87, "magnetic_order": "ferromagnetic", "kind_of_order_is_decided_in_this_method": true, "net_moment_μB_per_formula_unit": 2.1, "dimensions_of_bonding": 3, "is_polar": false, "nearest_neighbours_Å": {"Fe–Fe": 2.23, "Y–Fe": 2.88, "Y–Mg": 3.13}, "neighbours": {"Y1": "2 Fe at 2.90 and 3.27 Å, 2 Mg at 3.13 and 3.43 Å and 8 Y at 3.47 to 3.67 Å", "Y2": "3 Fe (1 at 2.88 and 2 at 3.01 Å), 1 Mg at 3.47 Å and 8 Y at 3.47 to 3.70 Å", "Y3": "3 Fe (2 at 2.96 and 1 at 3.34 Å), 2 Mg at 3.31 and 3.67 Å and 9 Y at 3.60 to 3.70 Å", "Mg1": "8 Y (4 at 3.13 and 4 at 3.31 Å)", "Mg2": "12 Y (4 at 3.43, 4 at 3.47 and 4 at 3.67 Å) [icosahedron]", "Fe1 and Fe2": "1 Fe at 2.23 to 2.36 Å and 8 Y at 2.88 to 3.34 Å"}, "shortest_distances_of_other_pairs_Å": {"Mg–Fe": 3.67}, "lowest_mixture_of_other_formulas": [{"formula": "Y", "share_of_atoms": 0.498}, {"formula": "Y6Fe23", "space_group": "Fm-3m", "share_of_atoms": 0.28, "formation_energy_eV_per_atom": -0.017, "structure_is_from": "the Materials Project"}, {"formula": "YMg", "space_group": "Pm-3m", "share_of_atoms": 0.222, "formation_energy_eV_per_atom": -0.112, "structure_is_from": "the Materials Project"}], "energy_above_that_mixture_meV_per_atom": 58}, "structure": {"cell": {"a": 9.674, "b": 9.699, "c": 10.309}, "sites": [["Y", "8l", 0, 0.2092, 0.2314], ["Y", "8m", 0.2964, 0, 0.3112], ["Y", "8n", 0.2871, 0.1864, 0], ["Mg", "2a", 0, 0, 0], ["Mg", "2c", 0.5, 0.5, 0], ["Fe", "4g", 0, 0.3786, 0], ["Fe", "4j", 0.5, 0, 0.1081]], "relaxed_in": "r²SCAN", "before_relaxation": {"source": "a guess, made by putting other elements into a known structure and scaling its cell", "space_group": "Immm", "cell": {"a": 9.419, "b": 9.758, "c": 10.081}, "sites": [["Y", "8l", 0, 0.2038, 0.2356], ["Y", "8m", 0.3138, 0, 0.3214], ["Y", "8n", 0.2851, 0.1827, 0], ["Mg", "2a", 0, 0, 0], ["Mg", "2c", 0.5, 0.5, 0], ["Fe", "4g", 0, 0.3297, 0], ["Fe", "4j", 0.5, 0, 0.1126]]}}, "notes_on_the_results": {"notes": ["The crystal's relaxation moved far from the starting structure.", "The relaxed crystal is itself among the listed phases, one from Alexandria."]}, "run_times": {"relaxation_and_ground_state": ["The learned potential PET-OMat, first guess at the structure, which DFT may not use (18 atoms): 10 s on 4 vCPUs (AMD EPYC).", "r²SCAN single point, 2 runs (18 atoms): 33 s (4×4×4 k-mesh, light settings) and 57 s (3×3×3 k-mesh, spin-polarised) on 4 vCPUs (Intel Xeon).", "r²SCAN single point, 31 runs (spin-polarised): from 8 s (18 atoms, 72 k-points, light settings) to 6.1 min (72 atoms, 48 k-points) on 16 vCPUs, summing to 28 min.", "r²SCAN relaxation, 3 runs (spin-polarised): from 1.9 min (18 atoms, 96 k-points, 10 steps) to 9.0 min (72 atoms, 24 k-points, 5 steps) on 16 vCPUs (Intel Xeon), summing to 13 min.", "r²SCAN single point with band energies (18 atoms, 192 k-points, bands at 107 k-points, spin-polarised): 2.1 min on 16 vCPUs (Intel Xeon).", "Together these used 12 vCPU-hours."]}}